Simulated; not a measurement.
{"formula": "Al2MoO6", "space_group": "P4_2/mnm", "property": "refractive index and optical absorption", "method": {"name": "r²SCAN by independent particles, moved to HSE06's gap, without excitons, local fields, phonons or spin–orbit coupling", "program": "dft", "known_error": "In our tests on 54 crystals with direct gaps over 1.2 eV, it missed the refractive index measured below the gap by 3% on average, while Abbe numbers were about a quarter too high, and absorption near the edge was often only half the measured."}, "notes": ["The onsets share the error of HSE06's gap. In our tests on 25 oxides of early transition metals to which it gave 2 to 4 eV, HSE06 missed the measured gap, mostly an edge of absorption, by 0.4 eV on average, and was usually too wide.", "The remaining notes are on the crystal's structure and ground state.", "The gap in r²SCAN is typically 20 to 30% too narrow, by our tests."], "values": {"refractive_index_at_long_wavelengths": 2.31, "electronic_permittivity": 5.34, "refractive_index_at_589_nm": 2.45, "refractive_index_at_589_nm_by_polarisation": {"across c": 2.4, "along c": 2.55}, "birefringence_at_long_wavelengths": 0.142, "birefringence_at_589_nm": 0.148, "abbe_number": null, "onset_of_direct_absorption_at_1_per_μm_eV": 3.12, "onset_above_band_gap_eV": 0.91, "onset_of_direct_absorption_at_10_per_μm_eV": 3.72, "direct_absorption_at_589_nm_per_μm": 0, "efficiency_of_an_ideal_solar_cell_0.5_μm_thick_by_direct_absorption_percent": 3.2}, "structure": {"cell": {"a": 4.486, "c": 8.572}, "sites": [["Al", "4e", 0, 0, 0.336], ["Mo", "2a", 0, 0, 0], ["O", "4f", 0.305, 0.305, 0], ["O", "8j", 0.3019, 0.3019, 0.3339]], "relaxed_in": "r²SCAN", "starting_structure": "a calculated one from the Alexandria database"}, "ground_state": {"method": "r²SCAN", "program": "dft", "energy_above_hull_meV_per_atom": 60, "magnetic_order": "none"}, "notes_on_the_results": {"notes": ["Every transition is moved up by 0.99 eV, which makes the least direct gap 2.21 eV, as in HSE06. That is also its band gap.", "The transition across r²SCAN's least direct gap, at Γ, is forbidden or nearly so: its Kane energy 2|p|²/m is under 0.01 eV. The first transition at that point whose mean Kane energy is 1 eV or more lies 2.20 eV higher.", "Direct absorption that is under 1 per μm, but can still matter in a thick piece, begins at the least direct gap of 2.21 eV.", "Some polarisation reaches 1 per μm at 3.06 eV, and at 3.44 eV all of them do, a spread of 0.38 eV. By axis, it is first reached at 3.06 eV across c and 3.44 eV along c.", "Up to 9 eV, the mean ε₂, smoothed, has a peak of 14 at 4.5 eV.", "The mean index rises by 0.1241 from 656 to 486 nm, for an Abbe number of 11.7, which doesn't count, since the crystal absorbs at or near those wavelengths.", "Sunlight (AM1.5G) offers 10.4 mA/cm² above the band gap of 2.21 eV, of which a film 500 nm thick on a mirror, with no reflection at its front, absorbs 1.9. With only the radiative loss of a perfect absorber with that gap, a film's efficiency would be 3.2%."]}, "run_times": {"this_property": ["HSE06 single point (18 atoms, 108 k-points): 23 s on 16 vCPUs (AMD EPYC).", "r²SCAN single point with independent-particle optics, 2 runs (18 atoms, 100 k-points): 7 s (1 k-point for the optics, 33 empty bands) and 2.2 min (54 empty bands) on 4 vCPUs (AMD EPYC).", "Together these used 16 vCPU-minutes."]}}